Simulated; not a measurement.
{"step": "AlBrCl2* → AlBrCl* + Cl*", "face": "Al₃Ta(110)", "about": "Part of a network of reactions for the thermal atomic layer deposition of Al3Ta on itself. The slab was cut from the crystal at rev-vdW-DF2's lattice (a = 3.846, c = 8.550 Å), and is 8.1 Å thick, with its lowest 57% of atoms held and Al outermost. In rev-vdW-DF2 it had the lowest surface energy of 23 endings of 9 low-index faces that aren't polar, each in its smallest cell, at chemical potentials midway between those of the film's equilibria with its two neighbouring solids. In rev-vdW-DF2's tests of this slab with Cl, CO and an adatom, a finer k-mesh than the energies' moved an energy of adsorption by up to 0.01 eV (0.7%), a wider cell (where the site was the same) by 0.01 eV (0.6%), and more held layers by 0.04 eV (2.3%), where the percentages are of those energies' mean size.", "method": "Plane-wave PAW DFT in our DFT code. rev-vdW-DF2 made the structures and vibrations, from starts that learned potentials proposed, and r²SCAN+rVV10, optB88-vdW and RPBE are single points on those structures. optB88-vdW is close kin to rev-vdW-DF2, so their agreement shows little, and RPBE has no dispersion, so it binds large fragments too weakly. A star marks what is adsorbed. Each fragment is alone in its cell on a clean face, where a film that grows is crowded and rough. Energies are electronic, with no zero-point energy unless they say so. The slab is Al66Ta18, with its lowest 48 atoms held, in a cell of 1.40 nm² by 25 Å, with a dipole correction. Its k-mesh is 2×2 shifted for structures and 3×3 for energies, which are extrapolated from a Gaussian smearing of 0.2 eV. Each energy had a search for lower electronic states. rev-vdW-DF2's also tested for a magnet, and the other methods have spin only where it found one. Wavenumbers are with the slab held still, so by the reduced mass the stretch of a bond to one of its atoms is too low, by up to about half where that atom is much the lighter. Reactants and products are each at their lowest found, and apart, from runs that aren't among those timed here. Free molecules and solids were relaxed in rev-vdW-DF2 too, in cells and meshes of their own, and each method has one cutoff for them and the slab. Atoms count as bonded within 1.22 times the sum of their covalent radii plus 0.1 Å, and hollows of different stacking aren't told apart.", "search": "The learned potential PET-MAD began 18 scans and 40 guesses with the bonds half made, and refined the lowest, which it also tried at 24 other places. Another learned potential climbed from 32 copies of the lowest tops. DFT tried 4 of the lowest paths, and a lower one may exist. Moves between sites and conformers are taken to be faster than the step. One calculator jumped between all these structures, which is the likely cause of any warning on its trajectory's energy.", "known_errors": ["Against 15 barriers of small molecules on Ru, Rh, Ir and NiAl, derived from measurements (three are those of functionals that match molecular beams, one of them RPBE), the mean absolute error was 0.41 eV (46% of the mean size) in rev-vdW-DF2, 0.50 (55%) in r²SCAN+rVV10, 0.35 (39%) in optB88-vdW and 0.16 (18%) in RPBE. On average rev-vdW-DF2 put the 7 from the gas 0.56 eV (77%) too low, the 5 splittings on the surface 0.29 eV (31%) too low and the 3 recombinations 0.28 eV (22%) too high. In rev-vdW-DF2, 29 differences between them of over 0.2 eV (0.87 on average) were 58% off, and 86% had the right sign. So rev-vdW-DF2 missed our pass mark (0.2 eV and 25%, with differences under 50% off and 85% right in sign). RPBE met it. Trends between faces are barely tested. No measured case had a halogen, a precursor or a large ligand, or was on Mo or a silicide.", "In all 26 whole reactions that were checked against tabulated enthalpies (of metal halides, carbonyls and RuO₄), all four methods put the way from the gaseous precursor to the film too far uphill, by a mean 1.6 to 1.9 eV a molecule (47% to 57% of the mean size). Their spread doesn't show this error, and how it's shared among the steps is unknown.", "A random 162 steps were searched again on PET-MAD alone, about three times as hard and from another seed. In rev-vdW-DF2 its top was over 0.1 eV lower (about 14% of a typical barrier) in 24, and that much higher in 11. Only 10 of the lower ones were converged saddles that lead to the products, and those were at most 0.5 eV lower.", "As a test of the program alone, VASP made r²SCAN+rVV10 single points on the same structures for 1099 steps of smaller fragments without spin. Its barriers differed from our DFT code's by a mean 0.004 eV (0.6% of their mean size), and by at most 0.03."], "outcome": "The top is a saddle that was converged on DFT's forces, with a negative curvature along its mode. DFT relaxations from its two sides gave the structures before and after it. Those could stop at 0.05 eV/Å, so either may be a shelf and no true minimum.", "top_above_the_reactants_eV": {"rev-vdW-DF2": 0.5, "r²SCAN+rVV10": 0.59, "optB88-vdW": 0.5, "RPBE": 0.39, "range": "0.20 eV, 40% of their mean size (0.09 eV without RPBE)"}, "top_above_the_free_molecule_eV": {"rev-vdW-DF2": -1.87, "r²SCAN+rVV10": -1.9, "optB88-vdW": -1.85, "RPBE": -1.08, "range": "0.82 eV, 49% of their mean size (0.05 eV without RPBE)", "signs": "agree"}, "reaction_energy_eV": {"rev-vdW-DF2": 0.45, "r²SCAN+rVV10": 0.53, "optB88-vdW": 0.47, "RPBE": 0.36, "range": "0.17 eV, 38% of their mean size (0.08 eV without RPBE)", "signs": "agree"}, "rates": {"about": "By transition-state theory, at kT/h over the highest in free energy of the top and the two sides, with no tunnelling, diffusion or count of equivalent paths. Where two fragments meet, a constant is per site, and is to be multiplied by both coverages. The adsorbate's atoms vibrate harmonically on a rigid slab, with imaginary modes and those under 50 cm⁻¹ raised to that, which understates the entropy of what is loosely bound.", "°C": [200, 300, 400], "forward": {"rev-vdW-DF2_zero_point_change_to_the_top_eV": -0.01, "rev-vdW-DF2_prefactor_over_the_top_at_300_°C_per_s": "9.0e+12", "log10_rate_constant_per_s": {"rev-vdW-DF2": [7.7, 8.7, 9.3], "r²SCAN+rVV10": [6.8, 7.9, 8.7], "optB88-vdW": [7.8, 8.7, 9.4], "RPBE": [8.9, 9.6, 10.1], "range": [2.1, 1.7, 1.4], "range_without_RPBE": [1.0, 0.8, 0.7]}}, "backward": {"rev-vdW-DF2_zero_point_change_to_the_top_eV": 0.0, "rev-vdW-DF2_prefactor_over_the_top_at_300_°C_per_s": "2.4e+12", "log10_rate_constant_per_s": {"rev-vdW-DF2": [11.9, 12.0, 12.0], "r²SCAN+rVV10": [11.8, 11.9, 12.0], "optB88-vdW": [12.1, 12.2, 12.2], "RPBE": [12.0, 12.1, 12.1], "range": [0.3, 0.3, 0.2], "range_without_RPBE": [0.3, 0.3, 0.2]}}, "from_the_gas": {"about": "Of an ideal gas that is trapped at every collision, and then either leaves or takes this step, on 15 sites a nm².", "collisions_per_site_and_s_at_10_Pa": [6100.0, 5500.0, 5100.0], "log10_chance_per_collision": {"rev-vdW-DF2": [0.0, 0.0, 0.0], "r²SCAN+rVV10": [0.0, 0.0, 0.0], "optB88-vdW": [0.0, 0.0, 0.0], "RPBE": [0.0, 0.0, 0.0], "range": [0.0, 0.0, 0.0], "range_without_RPBE": [0.0, 0.0, 0.0]}}}, "in_rev-vdW-DF2": {"apart": {"AlBrCl2*": "Al to 4 Al and 1 Ta; Cl to 1 Al (×2)", "AlBrCl*": "Al to 4 Al and 1 Ta; Br to 1 Al; Cl to 1 Al", "Cl*": "Cl to 2 Al"}, "along_the_path": {"before": {"eV_against_the_top_on_the_structures_mesh": -0.49, "parting_Al1–Cl3_Å": 2.34, "bonded": "Al to 4 Al and 1 Ta; Cl to 1 Al (×2)"}, "top": {"eV_against_the_top_on_the_structures_mesh": 0.0, "parting_Al1–Cl3_Å": 5.19, "bonded": "Al to 4 Al and 1 Ta; Br to 1 Al; Cl to 1 Al (×2)"}, "after": {"eV_against_the_top_on_the_structures_mesh": -0.1, "parting_Al1–Cl3_Å": 5.99, "bonded": "Al to 4 Al and 1 Ta; Br to 1 Al; Cl to 2 Al; Cl to 1 Al"}}, "at_the_top": {"bonds_to_the_slab_Å": {"Al1–Ta(s)": [2.6], "Al1–Al(s)": [2.9, 2.94, 2.95, 2.95], "Br2–Al(s)": [2.86], "Cl3–Al(s)": [2.2], "Cl4–Al(s)": [2.66]}, "own_bonds_Å": {"Al1–Br2": 2.37, "Al1–Cl4": 2.22}, "bader_charge_e": -1.23, "bader_charges_e": {"Al1": 1.22, "Br2": -0.77, "Cl3": -0.83, "Cl4": -0.84}, "work_function_eV": {"clean": 4.01, "with_it": 4.58}, "d_band_centre_of_the_bonded_atoms_when_clean_eV": 0.47, "largest_move_of_a_slab_atom_Å": 0.21, "wavenumbers_cm-1": "20i 31 38 53 61 94 110 136 174 276 371 417", "structure_Å": "Al1 0.00 0.00 1.36; Br2 -1.25 -1.42 2.79; Cl3 4.54 -2.32 2.36; Cl4 1.20 1.41 2.59; Ta(s) -0.02 -0.01 -1.24; Al(s) -1.43 2.17 -0.04; Al(s) 1.35 -2.21 -0.06; Al(s) 1.39 2.18 0.05; Al(s) -1.43 -2.20 0.05; Al(s) 4.05 -2.15 0.21"}}, "notes": ["No barrier was sought between the gas and its adsorbed state."], "run_times": ["a search for a fragment's poses with the learned potential PET-MAD (88 atoms): 452 s on 16 vCPUs (AMD EPYC).", "a search for a step's saddles with the learned potential PET-MAD (88 atoms): 809 s on 16 vCPUs (AMD EPYC).", "rev-vdW-DF2 search for a saddle and its ends in our DFT code, with the learned potential PET-MAD choosing the steps, 2 runs (88 atoms): 437 to 1,529 s each on 16 vCPUs (AMD EPYC, Intel Xeon).", "rev-vdW-DF2 relaxation of a slab in our DFT code (84 atoms): 35 s on 16 vCPUs (AMD EPYC).", "rev-vdW-DF2 single point on a slab in our DFT code, with a search for lower electronic states, 3 runs (84 to 88 atoms): 18 to 240 s each on 16 vCPUs (AMD EPYC).", "r²SCAN+rVV10 single point on a slab in our DFT code, with a search for lower electronic states, 2 runs (84 to 88 atoms): 126 to 145 s each on 16 vCPUs (AMD EPYC).", "optB88-vdW single point on a slab in our DFT code, with a search for lower electronic states, 2 runs (84 to 88 atoms): 29 to 44 s each on 16 vCPUs (AMD EPYC).", "RPBE single point on a slab in our DFT code, with a search for lower electronic states, 2 runs (84 to 88 atoms): 28 to 48 s each on 16 vCPUs (AMD EPYC).", "searches for saddles and their ends with a learned potential, and not DFT (88 atoms): 19 s on one shared H100.", "rev-vdW-DF2 force constants of an adsorbate by finite differences in our DFT code (88 atoms): 455 s on 16 vCPUs (AMD EPYC)."]}